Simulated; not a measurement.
{"formula": "ZrAuIn2", "space_group": "P4/mmm", "property": "Bader charges", "method": {"name": "r²SCAN, with Bader's analysis of the density", "program": "our DFT code", "known_error": "In our tests on over 100 crystals, our DFT code's and VASP's mean charges of an element differed by 0.01 e in the median, and by about 0.3 e at most, in perchlorates, where our DFT code's match a calculation with all the electrons."}, "notes": ["A Bader charge is not an oxidation state: in a salt it's usually smaller, and in an alloy it also counts how the atoms share the space.", "Our own script averages the atoms' charges, and gives any maximum of the density on a bond between two like atoms of a non-metal or metalloid to those atoms.", "Electrons between the atoms, as in an electride, count as an atom's unless the density has a maximum there.", "The values leave out spin–orbit coupling."], "structure": {"cell": {"a": 4.409, "c": 4.233}, "sites": [["Zr", "1a", 0, 0, 0], ["Au", "1c", 0.5, 0.5, 0], ["In", "2e", 0, 0.5, 0.5]], "relaxed_in": "r²SCAN", "starting_structure": "a calculated one from the Alexandria database"}, "values": {"mean_charges_e": {"Zr": 1.36, "Au": -1.18, "In": -0.09}, "mean_basin_volumes_Å3": {"Zr": 15.9, "Au": 24.7, "In": 20.9}}, "ground_state": {"method": "r²SCAN", "program": "our DFT code", "energy_above_hull_meV_per_atom": 39, "magnetic_order": "none"}, "run_times": {"this_property": ["Our DFT code, r²SCAN single point with Bader charges (4 atoms, 2,592 k-points): 19 s on 4 vCPUs (AMD EPYC)."]}}